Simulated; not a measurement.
{"step": "Mo(NH)(PF3)3* → Mo(PF3)3* + NH*", "face": "β-Mo₂N(001)", "about": "Part of a network of reactions for the thermal atomic layer deposition of Mo2N on itself. The slab was cut from the crystal at rev-vdW-DF2's lattice (a = 4.244, c = 7.987 Å), and is 10.3 Å thick, with its lowest 67% of atoms held and Mo and N outermost. In rev-vdW-DF2 it had the lowest surface energy of 12 endings with the film's own formula, of 8 low-index faces that aren't polar, each in its smallest cell. In rev-vdW-DF2's tests of this slab with Cl, CO and an adatom, a finer k-mesh than the energies' moved an energy of adsorption by up to 0.03 eV (1.3%), a wider cell (where the site was the same) by 0.01 eV (0.4%), and more held layers by 0.01 eV (0.6%), where the percentages are of those energies' mean size. In rev-vdW-DF2 3.5% of the bulk crystal's phonon modes are imaginary, down to 125i cm⁻¹, so it may distort, though this slab didn't. By that functional's static energies this ending would take up more N wherever the film is stable, so a lone fragment here binds to a face that would probably be partly covered. Vibrations are taken on a rigid slab, so by the reduced mass the stretch of a bond to one of its N, other than H's, can be a quarter or more too low. The film is taken to be this form of the crystal, though it may grow in another, or be amorphous.", "method": "Plane-wave PAW DFT in our DFT code. rev-vdW-DF2 made the structures and vibrations, from starts that learned potentials proposed, and r²SCAN+rVV10, optB88-vdW and RPBE are single points on those structures. optB88-vdW is close kin to rev-vdW-DF2, so their agreement shows little, and RPBE has no dispersion, so it binds large fragments too weakly. A star marks what is adsorbed. Each fragment is alone in its cell on a clean face, where a film that grows is crowded and rough. Energies are electronic, with no zero-point energy unless they say so. The slab is Mo108N54, with its lowest 108 atoms held, in a cell of 1.62 nm² by 27.5 Å, with a dipole correction. Its k-mesh is 2×2 shifted for structures and 2×2 shifted for energies, which are extrapolated from a Gaussian smearing of 0.2 eV. Each energy had a search for lower electronic states. rev-vdW-DF2's also tested for a magnet, and the other methods have spin only where it found one. Wavenumbers are with the slab held still, so by the reduced mass the stretch of a bond to one of its atoms is too low, by up to about half where that atom is much the lighter. Reactants and products are each at their lowest found, and apart, from runs that aren't among those timed here. Atoms count as bonded within 1.22 times the sum of their covalent radii plus 0.1 Å, and hollows of different stacking aren't told apart.", "search": "The learned potential PET-MAD began 18 scans and 40 guesses with the bonds half made, and refined the lowest, which it also tried at 24 other places. Another learned potential climbed from 32 copies of the lowest tops. DFT tried 4 of the lowest paths, and a lower one may exist. Moves between sites and conformers are taken to be faster than the step. One calculator jumped between all these structures, which is the likely cause of any warning on its trajectory's energy.", "known_errors": ["Against 15 barriers of small molecules on Ru, Rh, Ir and NiAl, derived from measurements (three are those of functionals that match molecular beams, one of them RPBE), the mean absolute error was 0.41 eV (46% of the mean size) in rev-vdW-DF2, 0.50 (55%) in r²SCAN+rVV10, 0.35 (39%) in optB88-vdW and 0.16 (18%) in RPBE. On average rev-vdW-DF2 put the 7 from the gas 0.56 eV (77%) too low, the 5 splittings on the surface 0.29 eV (31%) too low and the 3 recombinations 0.28 eV (22%) too high. In rev-vdW-DF2, 29 differences between them of over 0.2 eV (0.87 on average) were 58% off, and 86% had the right sign. So rev-vdW-DF2 missed our pass mark (0.2 eV and 25%, with differences under 50% off and 85% right in sign). RPBE met it. Trends between faces are barely tested. No measured case had a halogen, a precursor or a large ligand, or was on Mo or a silicide.", "In all 26 whole reactions that were checked against tabulated enthalpies (of metal halides, carbonyls and RuO₄), all four methods put the way from the gaseous precursor to the film too far uphill, by a mean 1.6 to 1.9 eV a molecule (47% to 57% of the mean size). Their spread doesn't show this error, and how it's shared among the steps is unknown.", "A random 162 steps were searched again on PET-MAD alone, about three times as hard and from another seed. In rev-vdW-DF2 its top was over 0.1 eV lower (about 14% of a typical barrier) in 24, and that much higher in 11. Only 10 of the lower ones were converged saddles that lead to the products, and those were at most 0.5 eV lower.", "As a test of the program alone, VASP made r²SCAN+rVV10 single points on the same structures for 1099 steps of smaller fragments without spin. Its barriers differed from our DFT code's by a mean 0.004 eV (0.6% of their mean size), and by at most 0.03."], "outcome": "The top is a saddle that was converged on DFT's forces, with a negative curvature along its mode. DFT relaxations from its two sides gave the structures before and after it. Those could stop at 0.05 eV/Å, so either may be a shelf and no true minimum.", "top_above_the_reactants_eV": {"rev-vdW-DF2": 0.56, "r²SCAN+rVV10": 0.62, "optB88-vdW": 0.56, "RPBE": 0.42, "range": "0.20 eV, 37% of their mean size (0.06 eV without RPBE)"}, "reaction_energy_eV": {"rev-vdW-DF2": 0.02, "r²SCAN+rVV10": 0.13, "optB88-vdW": 0.03, "RPBE": -0.14, "range": "0.27 eV, of values near zero (0.11 eV without RPBE)", "signs": "differ, but only by RPBE's"}, "rates": {"about": "By transition-state theory, at kT/h over the highest in free energy of the top and the two sides, with no tunnelling, diffusion or count of equivalent paths. Where two fragments meet, a constant is per site, and is to be multiplied by both coverages. The adsorbate's atoms vibrate harmonically on a rigid slab, with imaginary modes and those under 50 cm⁻¹ raised to that, which understates the entropy of what is loosely bound.", "°C": [200, 300, 400], "forward": {"rev-vdW-DF2_zero_point_change_to_the_top_eV": -0.05, "rev-vdW-DF2_prefactor_over_the_top_at_300_°C_per_s": "2.2e+13", "log10_rate_constant_per_s": {"rev-vdW-DF2": [7.8, 8.8, 9.5], "r²SCAN+rVV10": [7.2, 8.3, 9.1], "optB88-vdW": [7.9, 8.9, 9.6], "RPBE": [9.3, 10.1, 10.6], "range": [2.1, 1.8, 1.5], "range_without_RPBE": [0.7, 0.6, 0.5]}}, "backward": {"rev-vdW-DF2_zero_point_change_to_the_top_eV": -0.02, "rev-vdW-DF2_prefactor_over_the_top_at_300_°C_per_s": "6.3e+12", "log10_rate_constant_per_s": {"rev-vdW-DF2": [7.2, 8.2, 8.9], "r²SCAN+rVV10": [7.8, 8.7, 9.3], "optB88-vdW": [7.4, 8.3, 9.0], "RPBE": [7.0, 8.1, 8.8], "range": [0.8, 0.6, 0.5], "range_without_RPBE": [0.6, 0.5, 0.4]}}}, "in_rev-vdW-DF2": {"apart": {"Mo(NH)(PF3)3*": "Mo to 4 Mo and 1 N; F to 1 Mo (×2); N to 2 Mo", "Mo(PF3)3*": "Mo to 4 Mo and 1 N; P to 1 Mo; F to 1 Mo", "NH*": "N to 4 Mo"}, "along_the_path": {"before": {"eV_against_the_top_on_the_structures_mesh": -0.57, "parting_Mo1–N14_Å": 2.17, "bonded": "Mo to 4 Mo and 1 N; F to 1 Mo (×2); N to 2 Mo"}, "top": {"eV_against_the_top_on_the_structures_mesh": 0.0, "parting_Mo1–N14_Å": 2.72, "bonded": "Mo to 4 Mo and 1 N; F to 1 Mo; N to 3 Mo"}, "after": {"eV_against_the_top_on_the_structures_mesh": -0.6, "parting_Mo1–N14_Å": 3.73, "bonded": "Mo to 4 Mo and 1 N; F to 1 Mo (×3); N to 4 Mo"}}, "at_the_top": {"bonds_to_the_slab_Å": {"Mo1–N(s)": [2.06], "Mo1–Mo(s)": [2.97, 2.98, 2.98, 2.99], "F12–Mo(s)": [2.44], "N14–Mo(s)": [2.1, 2.16, 2.48]}, "own_bonds_Å": {"Mo1–P3": 2.31, "F2–P3": 1.6, "P3–F4": 1.58, "P3–F5": 1.59, "Mo1–P7": 2.31, "F6–P7": 1.6, "P7–F8": 1.58, "P7–F9": 1.6, "Mo1–P11": 2.28, "F10–P11": 1.59, "P11–F12": 1.7, "P11–F13": 1.61}, "bader_charge_e": -1.35, "bader_charges_e": {"Mo1": 0.6, "F2": -0.81, "P3": 2.16, "F4": -0.79, "F5": -0.81, "F6": -0.82, "P7": 2.12, "F8": -0.79, "F9": -0.81, "F10": -0.79, "P11": 1.9, "F12": -0.81, "F13": -0.81, "N14": -1.27}, "work_function_eV": {"clean": 4.16, "with_it": 4.96}, "d_band_centre_of_the_bonded_atoms_when_clean_eV": -0.33, "largest_move_of_a_slab_atom_Å": 0.29, "wavenumbers_cm-1": "216i 20 26 29 37 40 51 56 68 77 89 97 145 184 187 193 201 205 209 278 298 318 333 337 346 354 356 363 375 482 483 484 494 514 624 716 737 743 770 771 778 780 794 841 3306", "structure_Å": "Mo1 0.00 0.00 1.77; F2 0.36 2.93 3.38; P3 0.95 1.45 3.28; F4 0.99 1.16 4.84; F5 2.49 1.88 3.17; F6 -2.36 -2.20 2.92; P7 -1.67 -0.77 3.16; F8 -1.45 -0.97 4.72; F9 -3.03 0.06 3.26; F10 1.23 -2.18 4.02; P11 1.43 -1.59 2.55; F12 1.77 -3.15 1.97; F13 3.00 -1.29 2.74; N14 -1.70 1.96 0.96; H15 -1.85 2.12 1.97; Mo(s) -0.01 -2.06 -0.39; Mo(s) -0.03 2.17 -0.28; N(s) 0.02 0.03 -0.29; Mo(s) -2.23 0.21 -0.19; Mo(s) 2.22 0.09 -0.24; Mo(s) 2.10 -4.11 -0.24; Mo(s) -2.07 4.10 -0.23"}}, "notes": ["Whatever has over nine atoms other than H is in a wider cell than the rest. Each energy is taken against its own cell's clean slab."], "run_times": ["a search for a fragment's poses with the learned potential PET-MAD (177 atoms): 2,995 s on 16 vCPUs (AMD EPYC).", "a search for a step's saddles with the learned potential PET-MAD (177 atoms): 1,882 s on 16 vCPUs (AMD EPYC).", "rev-vdW-DF2 search for a saddle and its ends in our DFT code, with the learned potential PET-MAD choosing the steps, 2 runs (177 atoms): 2,753 to 6,187 s each on 16 vCPUs (AMD EPYC, Intel Xeon).", "rev-vdW-DF2 relaxation of a slab in our DFT code (162 atoms): 446 s on 16 vCPUs (Intel Xeon).", "rev-vdW-DF2 single point on a slab in our DFT code, with a search for lower electronic states, 3 runs (162 to 177 atoms): 73 to 892 s each on 16 vCPUs (AMD EPYC, Intel Xeon).", "r²SCAN+rVV10 single point on a slab in our DFT code, with a search for lower electronic states, 2 runs (162 to 177 atoms): 229 to 452 s each on 16 vCPUs (AMD EPYC).", "optB88-vdW single point on a slab in our DFT code, with a search for lower electronic states, 2 runs (162 to 177 atoms): 88 to 110 s each on 16 vCPUs (Intel Xeon).", "RPBE single point on a slab in our DFT code, with a search for lower electronic states, 2 runs (162 to 177 atoms): 68 to 75 s each on 16 vCPUs (AMD EPYC).", "searches for saddles and their ends with a learned potential, and not DFT (177 atoms): 27 s on one shared H100.", "rev-vdW-DF2 force constants of an adsorbate by finite differences in our DFT code, 3 runs (177 atoms): 1,955 to 2,095 s each on 16 vCPUs (AMD EPYC, Intel Xeon)."]}